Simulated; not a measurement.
{"formula": "Cu2CdSiSe2S2", "space_group": "Fmm2", "property": "second-order optical susceptibility", "method": {"name": "r²SCAN perturbation theory to third order, for the electrons at low frequency with the ions held", "program": "The DFT code, with our own scripts for the figures over directions", "known_error": "In our tests on CdTe, ZnGeP₂, GaAs and ZnO, whose gaps in r²SCAN are under 1.5 eV, the largest entries were 1.2, 1.2, 1.35 and 3.2 times those measured with infrared light (ZnO's by Zu et al., arXiv:2304.14532), and a smaller entry was far rougher."}, "notes": ["The response has local fields but no excitons, and keeps r²SCAN's own gap, which is about 1.1 eV on its k-mesh, though a mesh can miss the band edges.", "d is half of χ⁽²⁾, in Voigt's notation with x, y and z along a, b and c. Symmetry, and Kleinman's at low frequency, gives the entries that aren't listed, and all change sign in the inverted crystal.", "A powder's d is Kurtz and Perry's root mean square over orientations, which ignores phase matching. The largest d is a size, without its sign.", "Copper's filled 3d levels lie too high in r²SCAN, which often makes the gap far too narrow, so the electrons' response may be several times too large.", "The remaining notes are on the crystal's structure and ground state.", "r²SCAN puts Cu's and Ag's filled d levels too high, so such a compound's gap is typically 0.6 to 1.1 eV too narrow, and can close."], "structure": {"cell": {"a": 7.89, "b": 7.926, "c": 10.578}, "sites": [["Cu", "8b", 0.25, 0.25, 0], ["Cd", "4a", 0, 0, 0.2286], ["Si", "4a", 0, 0, 0.7305], ["Se", "8c", 0, 0.2241, 0.8669], ["S", "8d", 0.2169, 0, 0.6061]], "relaxed_in": "r²SCAN", "starting_structure": "a calculated one from the Open Quantum Materials Database"}, "values": {"powder_d_pm_per_V": 21.7, "largest_d_with_pump_and_harmonic_polarised_alike_pm_per_V": 37.4, "light_polarised_for_that_d": "at θ = 49° from z and φ = 90° from x", "d_pm_per_V": {"d32": 28.6, "d33": 18.9, "d31": -0.94}, "refractive_indices_for_light_polarised": {"along a": 2.697, "along b": 2.783, "along c": 2.753}, "miller_ratio_pm_per_V": 0.078}, "ground_state": {"method": "r²SCAN", "program": "dft", "energy_above_hull_meV_per_atom": 15, "magnetic_order": "none"}, "notes_on_the_results": {"notes": ["Miller's ratio is the powder's d over the cube of the mean linear susceptibility. The run bounds its own numerical error at 0.03 pm/V in an entry of d."]}, "run_times": {"this_property": ["r²SCAN DFPT Raman tensors and χ⁽²⁾ with their ground state (8 atoms, 4×4×4 k-mesh, 9×9×9 k-mesh for the density and further k-points of its own for the field's response): 7.6 min on 16 vCPUs (AMD EPYC)."]}}